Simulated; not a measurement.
{"formula": "Cs2TlInF6", "space_group": "Fm-3m", "property": "Bader charges", "method": {"name": "r²SCAN, with Bader's analysis of the density", "program": "our DFT code", "known_error": "In our tests on over 100 crystals, our DFT code's and VASP's mean charges of an element differed by 0.01 e in the median, and by about 0.3 e at most, in perchlorates, where our DFT code's match a calculation with all the electrons."}, "notes": ["A Bader charge is not an oxidation state: in a salt it's usually smaller, and in an alloy it also counts how the atoms share the space.", "Our own script averages the atoms' charges, and gives any maximum of the density on a bond between two like atoms of a non-metal or metalloid to those atoms.", "The values leave out spin–orbit coupling.", "The remaining notes are on the crystal's structure and ground state.", "Without spin–orbit coupling, the gap in r²SCAN of a halide of Tl or Pb is typically about 10% too narrow.", "With spin–orbit coupling a gap in r²SCAN is usually too narrow, so it needn't be nearer the real one than the gap without."], "structure": {"cell": {"a": 9.457}, "sites": [["Cs", "8c", 0.25, 0.25, 0.25], ["Tl", "4a", 0, 0, 0], ["In", "4b", 0.5, 0.5, 0.5], ["F", "24e", 0.28, 0, 0]], "relaxed_in": "r²SCAN", "starting_structure": "a calculated one from the Materials Project"}, "values": {"mean_charges_e": {"Cs": 0.92, "Tl": 0.89, "In": 2.16, "F": -0.82}, "mean_basin_volumes_Å3": {"Cs": 36.8, "Tl": 26.9, "In": 11.0, "F": 16.7}}, "ground_state": {"method": "r²SCAN", "program": "our DFT code", "energy_above_hull_meV_per_atom": 0, "magnetic_order": "none"}, "run_times": {"this_property": ["Our DFT code, r²SCAN single point with Bader charges (10 atoms, 6×6×6 k-mesh): 5 s on 4 vCPUs (AMD EPYC)."]}}